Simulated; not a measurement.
{"material": "amorphous Al₄₇Sr₁₉Hf₁₈La₁₆ oxide", "family": "amorphous high-κ oxides", "design": {"base": "Al", "second": "Sr", "second_percent": 19, "third": "La", "third_percent": 16, "fourth": "Hf", "fourth_percent": 18, "nitrogen": 0}, "nominal_atomic_percent": {"Al": 18.84, "Hf": 7.21, "La": 6.41, "O": 59.92, "Sr": 7.62}, "method": "One cell of this glass, which learned potentials quenched from the melt and DFT then relaxed. One cell's values scatter about the glass's. Springs kept the hot anions from pairing. So fast a quench leaves more disorder than a real glass has, and the composition may really crystallise or unmix. VASP then calculated the cells in r²SCAN+rVV10 at one k-point, without spin. A cell counts as relaxed if no force is over 0.15 eV/Å. A learned potential proposes how the ions follow a strain or a field, and directions in which it slides are pinned. That can leave one cell's modulus a fifth too high. The moduli are Voigt's averages, an upper bound. Neighbours are counted within 1.32 times the cation's usual distance to its three nearest anions, and their means are over the cations. The mean bond length averages each kind of bond's median. The formation energy is from the elements' crystals and molecules, whose runs had their own cutoff and k-meshes, with no correction. The electrons' responses are plain r²SCAN's. The spectrum is of independent electrons on a finer mesh, with the empty bands raised by HSE06's shift. Tauc's line is fitted where α is 30,000 to 200,000 per cm, and no gap is given where it ends well below the cells' lowest transitions. The index is at 633 nm, from ε∞ in a finite field, with that spectrum's dispersion.", "check_against_measurements": {"summary": "Against measurements on dense films and bulk glasses of oxides and oxynitrides, this method's mean error, and its root-mean-square error in a change, were: density 1% low and 5% (45 cases); Young's modulus 18% low and 21% (29 cases); index 1% high and 3% (34 cases); dielectric constant κ 3% low and 37% (76 cases); Tauc gap 13% low and 23% (31 cases, and 1 with no value). Over amorphous materials of all sorts, they were 1% high and 2% for 50 bond lengths, and 1% high and 13% for 53 coordination numbers. No formation energy or thermal conductivity was compared.", "properties": {"density": {"bar": "met", "least_change_taken_as_resolved": "12%"}, "Young's modulus": {"bar": "missed, with an error in a change of 21% (23% among films), against a bar of 11% and 64% for predicting no change", "least_change_taken_as_resolved": "26%"}, "refractive index": {"bar": "missed, with an error in a change of 4.1% among films, against a bar of 3.5% and 19% for predicting no change", "least_change_taken_as_resolved": "7%"}, "dielectric constant κ": {"bar": "missed, with an error in a change of 37% (45% among films), against a bar of 15% and 90% for predicting no change", "least_change_taken_as_resolved": "57%"}, "Tauc gap": {"bar": "missed, with an error in a change of 23%, against a bar of 9% and 39% for predicting no change", "least_change_taken_as_resolved": "26%"}, "mean bond length": {"bar": "missed, with an error in a change of 2.7% among films, against a bar of 2% and 22% for predicting no change", "least_change_taken_as_resolved": "4%"}, "mean coordination number": {"bar": "missed, with an error in a change of 13% (15% among films), against a bar of 10% and 69% for predicting no change", "least_change_taken_as_resolved": "17%"}}}, "atoms_in_the_cell": {"Al": 19, "Hf": 7, "La": 7, "O": 61, "Sr": 8}, "density_g_per_cm3": 5.083, "youngs_modulus_gpa": 96.341, "mean_coordination": 5.488, "mean_bond_length_angstrom": 2.19, "formation_energy_ev_per_atom": -3.432, "static_dielectric_constant": 12.708, "refractive_index": 1.817, "tauc_gap_ev": 5.531, "bulk_modulus_gpa": 88.997, "shear_modulus_gpa": 36.504, "electronic_dielectric_constant": 3.227, "hse06_gap_between_levels_at_gamma_ev": 4.672, "failures": [], "structure_from_the_learned_potential": {"cubic_cell_side_angstrom": 11.318, "positions_angstrom": {"Al": [[6.211, 11.299, 5.675], [2.023, 1.625, 8.668], [3.119, 5.819, 0.463], [5.196, 4.125, 10.723], [6.219, 6.546, 5.918], [4.919, 1.696, 8.922], [8.883, 11.005, 5.003], [0.351, 0.925, 6.169], [9.789, 3.908, 3.332], [9.788, 3.642, 6.389], [7.739, 1.573, 7.497], [7.211, 4.407, 8.145], [4.293, 8.634, 4.786], [9.463, 1.779, 10.111], [1.027, 2.331, 3.381], [5.907, 9.265, 7.281], [1.005, 3.922, 7.226], [1.125, 7.756, 10.104], [8.74, 8.213, 6.424]], "Hf": [[4.118, 3.757, 2.382], [9.689, 0.741, 1.638], [9.218, 7.001, 3.956], [6.835, 9.648, 2.406], [10.041, 6.43, 8.194], [4.029, 0.65, 0.314], [1.041, 10.935, 0.277]], "La": [[3.144, 9.993, 8.703], [3.483, 0.435, 3.793], [7.176, 10.878, 10.49], [8.295, 4.231, 0.358], [3.693, 8.739, 1.508], [6.359, 6.37, 2.321], [0.814, 3.145, 11.179]], "O": [[1.152, 0.421, 7.711], [10.779, 0.769, 10.771], [9.068, 9.178, 5.029], [9.157, 5.414, 2.707], [10.03, 3.413, 10.264], [10.853, 4.883, 7.186], [11.158, 7.364, 3.67], [7.161, 6.439, 4.488], [4.95, 8.57, 8.535], [5.997, 5.192, 7.066], [8.286, 5.802, 8.587], [9.82, 8.352, 7.764], [5.338, 4.103, 3.851], [5.19, 1.274, 5.075], [8.27, 10.565, 1.301], [4.206, 5.56, 10.395], [8.301, 1.54, 0.072], [2.814, 9.263, 4.044], [4.429, 1.858, 1.911], [7.909, 6.359, 0.419], [10.347, 11.143, 6.095], [2.114, 7.196, 0.145], [4.929, 0.136, 9.761], [2.317, 4.719, 6.445], [8.746, 0.917, 8.778], [7.034, 10.726, 4.156], [4.539, 2.523, 10.449], [7.01, 7.994, 6.779], [2.697, 2.928, 3.638], [5.752, 4.219, 1.077], [2.058, 7.976, 8.636], [2.569, 11.209, 1.698], [1.403, 3.246, 8.79], [9.128, 2.732, 2.203], [5.891, 8.311, 0.88], [2.987, 10.06, 10.949], [6.645, 4.284, 9.802], [3.827, 6.122, 2.082], [2.537, 4.223, 0.911], [0.444, 1.708, 1.787], [0.192, 3.862, 3.552], [11.032, 10.346, 1.623], [11.297, 2.626, 6.44], [9.038, 3.622, 4.858], [3.551, 1.632, 7.851], [6.201, 2.334, 7.944], [8.305, 9.142, 9.999], [1.189, 0.941, 4.582], [5.312, 8.596, 3.37], [11.074, 6.666, 9.881], [7.861, 0.991, 5.837], [6.654, 10.84, 7.417], [4.903, 9.898, 5.9], [2.122, 1.149, 10.412], [8.458, 3.272, 7.472], [9.557, 0.387, 3.554], [0.449, 9.375, 10.44], [8.184, 8.15, 2.617], [5.378, 10.814, 1.272], [4.524, 7.142, 5.702], [9.361, 6.628, 5.971]], "Sr": [[3.632, 6.329, 7.956], [1.603, 5.759, 4.148], [6.68, 7.251, 9.951], [10.379, 10.406, 8.594], [9.586, 8.283, 0.535], [7.155, 2.327, 3.82], [0.192, 9.761, 3.949], [4.416, 3.362, 6.025]]}}, "structure_relaxed_by_dft": {"cubic_cell_side_angstrom": 11.296, "positions_angstrom": {"Al": [[6.202, 11.282, 5.659], [2.019, 1.623, 8.646], [3.106, 5.815, 0.47], [5.186, 4.111, 10.709], [6.205, 6.523, 5.916], [4.908, 1.69, 8.901], [8.86, 10.983, 4.981], [0.342, 0.912, 6.154], [9.771, 3.912, 3.329], [9.767, 3.631, 6.378], [7.718, 1.551, 7.48], [7.194, 4.371, 8.132], [4.287, 8.609, 4.778], [9.45, 1.78, 10.084], [1.023, 2.329, 3.378], [5.901, 9.248, 7.272], [1.003, 3.915, 7.201], [1.111, 7.74, 10.076], [8.72, 8.2, 6.422]], "Hf": [[4.11, 3.752, 2.384], [9.675, 0.752, 1.626], [9.192, 7.003, 3.952], [6.822, 9.635, 2.39], [10.011, 6.415, 8.169], [4.025, 0.652, 0.316], [1.044, 10.911, 0.271]], "La": [[3.118, 9.968, 8.674], [3.484, 0.44, 3.784], [7.164, 10.867, 10.469], [8.289, 4.228, 0.358], [3.687, 8.723, 1.515], [6.344, 6.357, 2.326], [0.82, 3.136, 11.159]], "O": [[1.162, 0.407, 7.684], [10.756, 0.766, 10.752], [9.03, 9.154, 5.013], [9.133, 5.408, 2.693], [10.019, 3.414, 10.242], [10.833, 4.873, 7.168], [11.134, 7.352, 3.648], [7.164, 6.439, 4.493], [4.924, 8.556, 8.517], [5.983, 5.171, 7.059], [8.258, 5.779, 8.567], [9.784, 8.344, 7.771], [5.332, 4.123, 3.851], [5.177, 1.28, 5.065], [8.263, 10.55, 1.294], [4.192, 5.544, 10.382], [8.29, 1.548, 0.069], [2.807, 9.227, 4.03], [4.449, 1.85, 1.919], [7.89, 6.348, 0.419], [10.318, 11.107, 6.083], [2.102, 7.192, 0.144], [4.919, 0.132, 9.742], [2.316, 4.721, 6.425], [8.726, 0.904, 8.765], [7.016, 10.707, 4.136], [4.516, 2.516, 10.429], [6.992, 7.965, 6.78], [2.7, 2.906, 3.634], [5.739, 4.209, 1.083], [2.03, 7.953, 8.598], [2.568, 11.208, 1.689], [1.401, 3.243, 8.768], [9.121, 2.735, 2.196], [5.87, 8.285, 0.883], [2.986, 10.034, 10.934], [6.635, 4.255, 9.791], [3.814, 6.119, 2.089], [2.538, 4.214, 0.928], [0.445, 1.708, 1.784], [0.197, 3.864, 3.557], [11.015, 10.325, 1.616], [11.273, 2.612, 6.429], [9.01, 3.614, 4.848], [3.546, 1.634, 7.832], [6.193, 2.335, 7.932], [8.26, 9.11, 9.99], [1.18, 0.934, 4.57], [5.316, 8.58, 3.372], [11.036, 6.654, 9.875], [7.842, 0.99, 5.814], [6.653, 10.826, 7.403], [4.897, 9.881, 5.89], [2.123, 1.131, 10.38], [8.448, 3.249, 7.464], [9.542, 0.391, 3.541], [0.451, 9.362, 10.404], [8.171, 8.137, 2.6], [5.381, 10.79, 1.269], [4.517, 7.12, 5.692], [9.371, 6.625, 5.971]], "Sr": [[3.625, 6.315, 7.947], [1.619, 5.776, 4.142], [6.648, 7.227, 9.937], [10.36, 10.385, 8.58], [9.575, 8.259, 0.533], [7.134, 2.324, 3.785], [0.2, 9.743, 3.929], [4.406, 3.369, 6.008]]}}, "run_times": ["melt and quench on the learned potential PET-MAD-S 1.6 (with VASP's single points, to correct its pressure), 6 runs (95 to 102 atoms): 6,127 to 7,832 s each on 4 vCPUs (AMD EPYC).", "r²SCAN+rVV10 relaxation in VASP, 6 runs (95 to 102 atoms): 427 to 1,310 s each on 16 vCPUs (AMD EPYC, Intel Xeon).", "r²SCAN response to a field in VASP, 4 runs (95 to 102 atoms): 1,554 to 4,990 s each on 16 vCPUs (AMD EPYC).", "r²SCAN+rVV10 force constants in VASP, 4 runs (95 to 102 atoms): 662 to 1,087 s each on 16 vCPUs (AMD EPYC).", "r²SCAN+rVV10 elastic constants in VASP, 6 runs (95 to 102 atoms): 1,091 to 2,996 s each on 16 vCPUs (AMD EPYC).", "HSE06 levels in VASP, 4 runs (95 to 102 atoms): 159 to 427 s each on 16 vCPUs (AMD EPYC, Intel Xeon).", "r²SCAN optical spectrum in VASP, 4 runs (95 to 102 atoms): 936 to 1,352 s each on 16 vCPUs (AMD EPYC)."]}